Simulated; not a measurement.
{"formula": "SrPtGe", "space_group": "P2_13", "property": "dilute substitutional solute", "of": {"solute": "Sb"}, "method": {"name": "r²SCAN supercell, relaxed in a fixed cell and corrected for its strain", "program": "dft", "known_error": "In pure non-magnetic metals, plain r²SCAN missed 22 measured heats of solution by 0.13 eV on average and up to 0.5, 32 changes of volume by 0.6 Å³ and up to 3.8, with transition metals' the worst, and 18 bindings with a vacancy by 0.07 eV and up to 0.2, and all three heats at saturation were 0.3 to 0.7 eV too high; no compound was checked."}, "notes": ["One atom of Sb took the place of one of Ge or Pt or Sr in a supercell of 48 atoms that repeats every 11.5 Å, and the atoms were relaxed in the fixed cell. Each of three unlike sites was calculated.", "The values leave out spin–orbit coupling."], "caution": "Some of these results are doubtful; see the notes after them.", "structure": {"cell": {"a": 6.627}, "sites": [["Sr", "4a", 0.1176, 0.1176, 0.1176], ["Pt", "4a", 0.8336, 0.8336, 0.8336], ["Ge", "4a", 0.4156, 0.4156, 0.4156]], "relaxed_in": "r²SCAN", "starting_structure": "a calculated one from the Materials Project"}, "values": {"replaces": "Ge", "heat_of_solution_from_its_element_eV": -1.19, "chemical_potential_of_the_replaced_atom_for_that_heat_from_its_element_eV": -1.19, "heat_of_solution_at_saturation_eV": 0.26, "change_of_volume_Å3_per_solute_atom": 10.0}, "ground_state": {"method": "r²SCAN", "program": "dft", "energy_above_hull_meV_per_atom": 0, "magnetic_order": "none"}, "notes_on_the_results": {"notes": ["Its heat of solution on Ge is −1.19 eV, counted from rhombohedral Sb (space group R-3m), so dissolving it gives off heat. That is for the growth of the host that favours the solute most, with a chemical potential, counted from the element at 0 K, of −1.19 eV for Ge, in equilibrium with solid SrPt (structure by analogy). The heat would be 0.41 eV on Pt and 1.33 eV on Sr, in the growth that favours each. So those differences needn't be site preferences. The Sb prefers the site of Ge to that of Pt by 1.77 eV where the host is grown poorest in Ge, the site of Ge to that of Pt by 1.35 eV where it is poorest in Pt, and the site of Ge to that of Pt by 1.00 eV where it is poorest in Sr. At saturation the heat on Ge is 0.26 eV, with chemical potentials, counted from the elements at 0 K, of −0.70 eV for Sb and −0.44 eV for Ge, in equilibrium with solid SrPtSb from the Materials Project. The higher the heat at saturation, the less dissolves.", "With the Sb on Ge, relaxing moves the nearest atoms: 3 Pt by 0.16 Å outwards. The Sb ends 0.06 Å off the site, and as nearest neighbours has 3 Pt at 2.57 Å. By the cell's stress and the host's bulk modulus, each atom of Sb would swell the crystal by 10.0 Å³, or 41% of a mean atom's volume. For the fixed cell's strain, 0.01 eV has been taken off its energy there. This state has no moments, and no run started with one on the solute.", "On Pt the Sb would change the volume by +13.1 Å³, and has 3 Ge at 2.67 Å. On Sr it would change the volume by −1.0 Å³, ends 0.69 Å off the site, and has 3 Pt at 2.86 to 2.90 Å and 2 Ge at 3.01 to 3.33 Å.", "No site between the atoms was calculated. Each cell was relaxed again after the Sb had been pushed 0.3 Å off its place, so that no symmetry could hold it. That lowered the cell's energy by 0.05 eV for the lone Sb on Sr, and the results above are for that form. A lower form may still have been missed. Zero-point motion and the entropy of vibrations are left out."]}, "run_times": {"this_property": ["Choice of a supercell: 2 s on 16 vCPUs (AMD EPYC).", "r²SCAN single point, 3 runs (12 atoms, 500 k-points): 26 to 28 s each on 4 vCPUs (AMD EPYC), summing to 82 s.", "r²SCAN single point, 8 runs (48 atoms): from 55 s (3×3×3 k-mesh, spin-polarised) to 3.6 min (5×5×5 k-mesh) on 16 vCPUs (AMD EPYC), summing to 14 min.", "r²SCAN relaxation in a fixed cell, 10 runs (48 atoms, 3×3×3 k-mesh): from 40 s (4 steps) to 2.5 min (9 steps) on 16 vCPUs (AMD EPYC), summing to 13 min.", "Together these used 7.1 vCPU-hours.", "Its runs, timed or not, include those on the perfect crystal, but not any shared ones behind its elements' energies and its competing phases."]}}